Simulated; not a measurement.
{"formula": "C14H10BrN3", "space_group": "Cc", "property": "Bader charges", "method": {"name": "r²SCAN+rVV10, with Bader's analysis of the density", "program": "our DFT code", "known_error": "In our tests on over 100 crystals, our DFT code's and VASP's mean charges of an element differed by 0.01 e in the median, and by about 0.3 e at most, in perchlorates, where our DFT code's match a calculation with all the electrons."}, "notes": ["Sites are numbered by element in the order of the structure's list, and are given only where an element's atoms differ by 0.05 e or more.", "A Bader charge is not an oxidation state: in a salt it's usually smaller, and in an alloy it also counts how the atoms share the space.", "Our own script averages the atoms' charges, and gives any maximum of the density on a bond between two like atoms of a non-metal or metalloid to those atoms."], "caution": "The crystal's structure or ground state is in some doubt; see the notes after the results.", "structure": {"cell": {"a": 4.4, "b": 19.758, "c": 14.025, "beta": 91.14}, "sites": [["C", "4a", 0, 0.0047, 0], ["C", "4a", 0.0062, 0.2438, 0.4001], ["C", "4a", 0.1501, 0.0892, 0.1503], ["C", "4a", 0.1667, 0.341, 0.1223], ["C", "4a", 0.1952, 0.273, 0.7566], ["C", "4a", 0.2018, 0.1632, 0.8338], ["C", "4a", 0.2033, 0.0188, 0.5708], ["C", "4a", 0.2716, 0.0247, 0.1473], ["C", "4a", 0.3008, 0.2306, 0.8301], ["C", "4a", 0.3762, 0.4309, 0.5036], ["C", "4a", 0.3888, 0.3188, 0.1926], ["C", "4a", 0.4542, 0.3877, 0.5782], ["C", "4a", 0.4942, 0.2519, 0.1885], ["C", "4a", 0.4974, 0.361, 0.2664], ["H", "4a", 0.0977, 0.3059, 0.066], ["H", "4a", 0.2122, 0.1217, 0.2098], ["H", "4a", 0.2223, 0.4146, 0.447], ["H", "4a", 0.2706, 0.3252, 0.7538], ["H", "4a", 0.2834, 0.1306, 0.8909], ["H", "4a", 0.2678, 0.1152, 0.5135], ["H", "4a", 0.3621, 0.3368, 0.5791], ["H", "4a", 0.4265, 0.0068, 0.2027], ["H", "4a", 0.4128, 0.2194, 0.1311], ["H", "4a", 0.42, 0.4131, 0.2692], ["N", "4a", 0.0474, 0.4005, 0.1294], ["N", "4a", 0.173, 0.2217, 0.457], ["N", "4a", 0.3355, 0.0818, 0.5652], ["Br", "4a", 0.3955, 0.4486, 0.8939]], "relaxed_in": "r²SCAN+rVV10", "starting_structure": "a measured one from the Crystallography Open Database"}, "values": {"mean_charges_e": {"C": 0.14, "H": 0.11, "N": -0.96, "Br": -0.1}, "charges_of_unlike_sites_e": {"C1": -0.1, "C2": 0.91, "C3": -0.03, "C4": 0.63, "C5": -0.01, "C6": 0.0, "C7": 0.47, "C8": 0.0, "C9": 0.1, "C10": 0.02, "C11": 0.01, "C12": -0.03, "C13": -0.03, "C14": -0.01, "H1": 0.09, "H2": 0.04, "H3": 0.06, "H4": 0.06, "H5": 0.07, "H6": 0.47, "H7": 0.06, "H8": 0.09, "H9": 0.06, "H10": 0.09, "N1": -0.75, "N2": -1.31, "N3": -0.83}, "mean_basin_volumes_Å3": {"C": 10.6, "H": 6.4, "N": 15.9, "Br": 38.2}}, "ground_state": {"method": "r²SCAN+rVV10", "program": "our DFT code", "energy_above_hull_meV_per_atom": 315, "magnetic_order": "none"}, "notes_on_the_results": {"notes": ["The remaining notes are on the crystal's structure and ground state.", "In our tests on crystals of molecules, so narrow a gap in r²SCAN+rVV10 was typically 25 to 40% narrower than HSE06's, which may itself be too narrow."]}, "run_times": {"this_property": ["Our DFT code, r²SCAN+rVV10 single point with Bader charges (56 atoms, 80 k-points): 57 s on 16 vCPUs (AMD EPYC)."]}}